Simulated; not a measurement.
{"formula": "CaLaN", "space_group": "P4/nmm", "property": "optical response and colour of a metal", "method": {"name": "r²SCAN+rVV10", "program": "dft", "known_error": "In our tests on 21 metals, its reflectance near 633 nm missed the measured one by 4 percentage points in the median, but by 19 to 28 in copper, TiN and AuAl₂, and in an earlier test by 38 in VN."}, "notes": ["The spectrum is that of independent particles, without local fields or spin–orbit coupling. The free electrons' damping isn't calculated, but taken as 0.1 eV. The transitions between bands are smeared by 0.1 eV, and their lifetimes, which would smooth peaks and dips, are left out.", "A reflectance is a flat surface's at normal incidence, and the colour is that of its mirror reflection in daylight. They and ε are means over polarisations. The film is free-standing and has that mean ε, and the sunlight is AM1.5G. The sphere is far smaller than the wavelength, and a value for a range is a mean over photon energy. The dip is the lowest clear local minimum from 390 to 750 nm, and its place is only rough.", "These are the figures of the magnetic order that is given, and can change much with that order. The plasma energy and colour can be far off if the moments are false. Local fields would change ε most for light polarised perpendicular to its layers. r²SCAN+rVV10 misplaces the f levels of La, so the transitions from or to them are unreliable.", "The lowest plasmon is taken as the first energy at which ε₁ rises through zero with an ε₂ under 2, or under 5 if that zero is sharp. The strongest peak of energy loss can lie far higher. Over 8 eV ε₁ often grazes zero, so the plasmon can be many eV wide, and another zero could have counted. Its energy hasn't been tested against measurement."], "caution": "The crystal's structure or ground state is in some doubt; see the notes after the results.", "structure": {"origin_choice": 2, "cell": {"a": 3.788, "c": 10.3}, "sites": [["Ca", "2c", 0.25, 0.25, 0.1377], ["La", "2c", 0.25, 0.25, 0.6171], ["N", "2c", 0.25, 0.25, 0.376]], "relaxed_in": "r²SCAN+rVV10", "starting_structure": "a calculated one from the Alexandria database"}, "values": {"unscreened_plasma_energy_of_free_electrons_eV": 3.06, "least_unscreened_plasma_energy_over_polarisations_eV": 1.42, "polarisation_of_plasmon_and_onset": "across c", "lowest_plasmon_eV": 10.88, "interband_onset_eV": null, "reflectance_percent": {"450 nm": 20, "550 nm": 21, "633 nm": 43, "650 nm": 47}, "permittivity_at_633_nm": {"ε1": -2.0, "ε2": 5.7}, "dip_in_reflectance": {"wavelength_nm": 490, "reflectance_percent": 18}, "interband_ε2": {"0.5 eV": 30, "0.75 eV": 9.5, "1 eV": 5.4, "1.25 eV": 7.0, "1.5 eV": 8.9, "2 eV": 4.7, "3 eV": 4.7, "5 eV": 4.2}, "plasmonic_quality_−ε1/ε2_at_633_nm": 0.35, "colour_CIELAB": {"L*": 57, "a*": 19, "b*": 8, "C*": 21}, "sunlight_absorbed_by_an_opaque_piece_percent": 56, "daylight_through_a_10_nm_film_percent": 65, "width_of_hyperbolic_range_eV": 0.0, "absorption_of_a_small_sphere_in_water_um2_per_um3": {"400 to 700 nm": 25, "700 to 1350 nm": 17}, "mean_interband_ε2_from_800_to_2500_nm": 9.5}, "ground_state": {"method": "r²SCAN+rVV10", "program": "dft", "energy_above_hull_meV_per_atom": 57, "magnetic_order": "ferromagnetic", "kind_of_order_is_decided_in_this_method": false}, "notes_on_the_results": {"notes": ["The free electrons' plasma energy is 3.06 eV (3.6 across c and 1.4 along c). The plasmon is given for light polarised across c, where the crystal conducts best. That polarisation's ε₁ first rises through zero at 2.16 eV, but with an ε₂ of 2.0 that is too damped to count as a plasmon. With such a loss a zero counts only if its width is under a fifth of its energy, and this one's width is 0.61 eV. The lowest zero that is sharp, or has little loss, is the plasmon at 10.88 eV.", "Up to 8 eV, the mean ε₂ of the transitions between bands has local peaks of 9.3 at 1.4 eV, 5.0 at 6.1 eV and 5.3 at 7.6 eV. For light polarised across c, the ε₂ of the transitions between bands is already over 1 at 0.3 eV, the lowest energy that is looked at, so no onset is given. A clear window, in which it stays under 1 just above the plasmon, is looked for only where the plasmon lies under 5 eV.", "At 633 nm, by axis, ε is −1.4 + 2.4i across c and −3.3 + 12i along c. Depending on the polarisation, it reflects 39% across c and 52% along c, a contrast of 13 points.", "Between 0.5 and 5 eV, a small sphere of it in water absorbs with its most prominent peak at 1.83 eV, where its cross-section for each volume is 46 μm² per μm³ and ε is −2.7 + 2.8i for the polarisation that absorbs most. The sphere's plasmon needs ε₁ near −3.5 and a small ε₂.", "From 0.3 eV, the lowest energy that is looked at, to 1.87 eV, ε₁ is negative for one polarisation and positive for another, and that is the widest of several such stretches. But to count as hyperbolic it has to be larger in size than ε₂ in both, and no such range is 0.05 eV wide. Within that stretch it comes nearest at 1.16 eV, where ε is −6.6 + 4.2i across c and 9.5 + 11i along c.", "The remaining notes are on the crystal's structure and ground state.", "The magnetic order is undecided, since no order with opposed spins was tried. DFT often gives a metal weak moments that the real one lacks, so this one's may not be real."]}, "run_times": {"this_property": ["r²SCAN+rVV10 single point with independent-particle optics (6 atoms, 588 k-points, 147-point k-mesh for the optics, 104 bands, k·p interpolation between the k-points, spin-polarised): 89 s on 4 vCPUs (AMD EPYC)."]}}